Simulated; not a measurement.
{"formula": "Zr2Co2Ir", "space_group": "Immm", "property": "plasma frequency and Fermi velocity", "method": {"name": "r²SCAN", "program": "The DFT code and BoltzTraP2 26.3.1", "known_error": "In our tests on 28 metals, its plasma frequencies missed the measured ones by 13% in the median and were mostly too high, most of all in the magnets Fe and FeSn, at 1.7 and 2.6 times the measured."}, "notes": ["BoltzTraP2 interpolated the bands from 1050 irreducible k-points. The sums over the Fermi surface are at 300 K, without spin–orbit coupling. The plasma frequency is Drude's, unscreened. All electrons are taken to have one mean free path λ, which isn't calculated. Correlations that make electrons heavier are left out.", "These are the figures of the magnetic order that is given, and can change much with that order.", "The remaining notes are on the crystal's structure and ground state.", "r²SCAN puts the magnetic metals Cr, Fe and Co too low in energy beside many of their compounds, so one that has been made can seem unstable, most of all where that element is among its competing phases."], "caution": "The crystal's structure or ground state is in some doubt; see the notes after the results.", "structure": {"cell": {"a": 4.278, "b": 4.884, "c": 7.536}, "sites": [["Zr", "4i", 0, 0, 0.2913], ["Co", "4g", 0, 0.2732, 0], ["Ir", "2b", 0, 0.5, 0.5]], "relaxed_in": "r²SCAN", "starting_structure": "a calculated one from the Alexandria database"}, "values": {"plasma_frequency_eV": 3.04, "rms_fermi_velocity_1e5_m_per_s": 2.74, "resistivity_times_mean_free_path_1e-16_ohm_m2": 15.5, "lowest_plasma_frequency_eV": 2.72, "highest_plasma_frequency_eV": 3.32, "resistivity_times_mean_free_path_along_best_axis_1e-16_ohm_m2": 13.7, "resistivity_times_mean_free_path_along_worst_axis_1e-16_ohm_m2": 19.3}, "ground_state": {"method": "r²SCAN", "program": "dft", "energy_above_hull_meV_per_atom": 154, "magnetic_order": "antiferromagnetic"}, "notes_on_the_results": {"notes": ["The plasma frequency is 3.32 eV along c, 3.05 along b and 2.72 along a, with a root mean square of 3.04. On their own k-mesh, these sums have 0.74 states per eV and atom at the Fermi level.", "The resistivity times λ is 13.7 × 10⁻¹⁶ Ω m² along c, 14.6 along b and 19.3 along a, with a harmonic mean of 15.5.", "The remaining notes are on the crystal's structure and ground state.", "DFT often gives a metal weak moments that the real one lacks, so this one's may not be real."]}, "run_times": {"this_property": ["r²SCAN single point with band energies, 6 runs (10 atoms, 600 k-points, spin-polarised): from 32 s to 2.4 min (both of those: bands at 320 k-points) on 16 vCPUs, summing to 5.2 min.", "BoltzTraP2, band interpolation and Boltzmann transport, 3 runs (10 atoms, 16 bands): from 7 s (138 irreducible k-points) to 15 s (1,050 irreducible k-points) on 4 vCPUs (AMD EPYC), summing to 31 s.", "Together these used 84 vCPU-minutes."]}}